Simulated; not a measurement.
{"property": "capture of carriers at a defect's level", "host": "monoclinic HfO₂", "formula": "HfO2", "space_group": "P2_1/c", "defect": "Al on a site of Hf next to an interstitial F", "symbol": "Al_Hf–F_i", "level": "(0/-1)", "method": "Every value is calculated by DFT, and not measured, in our plane-wave PAW DFT code. Each is under its method's name: the screened hybrid HSE06; DD-r²SCAN, which is r²SCAN with a share of 1/ε∞ = 0.22 of unscreened exact exchange; the middle-range hybrid HISS; or plain r²SCAN, whose gap is too narrow. The cell has 144 sites, on r²SCAN's lattice, with one mean-value k-point and smooth cutoffs centred on 510 eV (HSE06 and HISS) and 570 eV (DD-r²SCAN and r²SCAN). Each charge's start came from a search of many sites, shapes and spins in r²SCAN and HSE06, on an earlier build. HSE06 relaxed those starts. To find two states that a downhill path joins, one charge's structure is then given the other charge and relaxed. Each method relaxed both states at those spins, and followed each along the line through the minima, with closed shells kept unpolarised. Lower electronic states were searched for at both minima's structures, and not at the other points. The points take a looser SCF tolerance than the default, which moved a test's energy by under 0.2 meV. Where the carrier leaves its orbital on the defect, the difference of the two curves is extended as a straight line. Levels have Kumagai and Oba's correction (Phys. Rev. B 89, 195205), and count from that method's own band edges. The ions beyond the cell are added, as a second vibration that a point charge displaces, to the relaxation energies, Huang–Rhys factors, light, barriers and cross-sections. Cross-sections follow Alkauskas, Yan and Van de Walle (Phys. Rev. B 90, 075202), on each method's anharmonic curves. All take HSE06's electron–phonon coupling with the bands within 26 meV of the edge, uncorrected for the cell's charge, and a point charge's Sommerfeld factor at HSE06's harmonic mean mass. That analysis is by our own code. There is no spin–orbit coupling, dispersion term, vibrational entropy or narrowing of the gap by vibrations.", "lab_check": {"result": "This kind missed most of the marks that were set before it was compared with measurements. Only its levels passed. The figures are HSE06's, mostly for Si, Ge and GaN, and no gate oxide or silicon nitride was checked.", "levels": "Passed in HSE06 and DD-r²SCAN, and missed in the other two. 55 of 57 were found, and missed by 0.13 eV on average (10% of the gap), and by up to 0.67. DD-r²SCAN's missed by 0.13, HISS's by 0.18 and r²SCAN's by 0.28. Differences within a host missed by 0.14 eV, which is 90% of their mean size, though those over 0.2 eV had the right sign in 93% of pairs. The only three in oxides (Ga₂O₃ and ZnO) were all about 0.4 eV too shallow (34 to 71% of their depth). HSE06's gaps of GaN and AlN are 8% too narrow, and the other hybrids' 5 to 16% too wide. Oxides' gaps may be further off.", "relaxation_energies": "Missed. 20 were too large by 0.17 eV on average (53% of the measured mean), as an offset and not a factor, and the other hybrids' were larger still. In GaN about 0.07 eV of that comes from how the measured ones are defined. Changes within a host were good to 28%, and those over 0.1 eV had the right sign in 96% of pairs. Ten phonon energies were 37% too low, largely as they leave out the ions beyond the cell.", "light": "Missed. All 16 energies were too low, by 0.45 eV on average (17%; DD-r²SCAN's missed by 12% and HISS's by 11%) and by up to 1.3 in ZnO, though changes over 0.2 eV within a host all had the right sign. Ten widths in GaN were within 11% on average, but their order was unreliable.", "cross_sections": "Missed badly. 30 of 44 got a value. The 16 that release under three times their relaxation energy were off by a median factor of 10, and by up to 10⁵. The other 14 were off by a median factor of about 6,000, and by up to 10¹⁰ or more, nearly all too low, as were all 7 at attractive centres.", "barriers": "Missed. The cross-sections' own had a value for only 11, which missed by 0.02 eV on average, or as much as their size. Of the 16 classical barriers on the curves, 8 were under 0.1 eV, and the rest were 0.12 to 2.3 eV. So a high barrier or a small cross-section here doesn't show that the real capture is slow."}, "known_error": "A random sample, of 69 levels of 25 defects, was repeated in HSE06 in a cell about twice as large, at one k-point. In gaps over 2 eV the levels moved by 0.3% of the gap on average, the relaxation energies by 1.5% of their mean and the barriers by 5% of theirs. In narrower gaps those were 1.3%, 7% and 27%, the last mostly in a few cases. Cross-sections typically moved under twofold, but at worst by over 10⁵ (in Ge). By the later, fuller set of those repeats, about one in nine distances between the minima, and one in seven Huang–Rhys factors, moved by 10% or more. Searching 26 crossings in all coordinates changed their barriers by about 20% of their mean, and lowered 5 by over 0.1 eV. In a small cell, VASP's HSE06 repeated 172 sums of the two relaxation energies to 0.3% of their mean in the wider gaps, and to 0.5% in the narrower. In one more it ended in another electronic state, and was 55% higher. A barrier that rests on an extended curve is rough. Searching 61 defects again, with three times the random moves, found a lower state at 7 of their 183 stable charges (4%).", "definitions": "Q is the mass-weighted distance along the straight line from the higher charge's minimum (x = 0) to the lower's (x = 1). A charge's relaxation energy is its energy at the other's structure above its own minimum. Its phonon energy is from the cell's curvature along Q about that minimum, and its Huang–Rhys factor counts the phonons in its relaxation. A barrier on the curves is the least classical energy at which the two states meet, with the carrier at its band's edge. Tunnelling or a crossing off the line can make a real activation energy far lower, and a repulsive centre's field adds to it. Marcus's is (released − λ)²/4λ, for the mean relaxation energy λ, where the two are within twofold. A capture is inverted if it releases more than the final charge's relaxation energy. Light's energies are vertical ones, between the level and that band's edge. They're given where they lie in the gap and both charges keep the carrier on the defect, and don't show that it glows. A width is at half height, for a Gaussian. It takes one vibration along the line for all those in the cell, and so is narrower than they would give wherever soft and stiff ones both take part. A cross-section is for direct capture by many phonons alone, into one final structure, and is the coefficient over √(3kT/m), with the density-of-states mass. It leaves out capture through excited or hydrogen-like states, other vibrations, Auger capture and light, so a real one can be far larger. The carrier is taken to be in its band, though many oxides trap holes by themselves. A host's atom between the sites, with an empty site beside it, has sometimes just swung aside by about 1 Å, with its bonds whole. A small v is a vacancy.", "notes_with_values_in_HSE06_unless_they_name_another_method": ["In this host HSE06 traps a hole with no defect, about 0.11 eV from its band's edge. So a defect binds one only by as much as its level is deeper than that.", "Some of these results are doubtful; see the notes after them."], "band_gap_eV": {"HSE06": 5.72, "DD-r²SCAN": 6.58, "HISS": 6.58, "r²SCAN": 4.59}, "level_above_valence_band_eV": {"HSE06": 2.22, "DD-r²SCAN": 2.5, "HISS": 2.81, "r²SCAN": 1.21}, "distance_between_the_minima_u½Å": {"HSE06": 4.22, "DD-r²SCAN": 4.19, "HISS": 4.18, "r²SCAN": 4.29}, "longest_move_of_an_atom_Å": {"HSE06": 0.4, "DD-r²SCAN": 0.41, "HISS": 0.42, "r²SCAN": 0.39}, "part_of_each_relaxation_energy_from_ions_beyond_the_cell_eV": 0.28, "states": [{"charge": 0, "net_spin_μB": 0, "structure_in_HSE06": "One O lies between the sites, with 1 O at 1.45 Å and 3 Hf at 2.17 to 2.53 Å. One F lies 0.91 Å from a 3-fold site of O, with 2 Hf at 2.12 to 2.15 Å, 6 O at 2.37 to 2.60 Å and 1 Al at 2.54 Å. One Al lies on a 7-fold site of Hf, with 5 O at 1.83 to 2.18 Å.", "relaxation_energy_eV": {"HSE06": 2.6, "DD-r²SCAN": 2.71, "HISS": 3.2, "r²SCAN": 1.71}, "phonon_energy_meV": {"HSE06": 54, "DD-r²SCAN": 55, "HISS": 61, "r²SCAN": 48}, "Huang_Rhys_factor": {"HSE06": 46.0, "DD-r²SCAN": 47.0, "HISS": 51.0, "r²SCAN": 33.0}}, {"charge": -1, "net_spin_μB": 1, "structure_in_HSE06": "One O lies between the sites, with 5 O at 2.07 to 2.69 Å, 3 Hf at 2.20 to 2.24 Å and 1 F at 2.37 Å. One F lies between the sites, with 3 Hf at 2.12 to 2.66 Å, 6 O at 2.37 to 2.67 Å and 1 Al at 2.64 Å. One Al lies 0.31 Å from a 7-fold site of Hf, with 5 O at 1.83 to 2.13 Å. A 3-fold site of O is empty, 1.48 Å from the O, 1.09 Å from the F and 2.39 Å from the Al.", "relaxation_is_a_rough_one_from_an_extended_curve_in": "HSE06, DD-r²SCAN, HISS and r²SCAN", "relaxation_energy_eV": {"HSE06": 4.15, "DD-r²SCAN": 4.26, "HISS": 4.58, "r²SCAN": 3.72}, "phonon_energy_meV": {"HSE06": 34, "DD-r²SCAN": 35, "HISS": 35, "r²SCAN": 32}, "Huang_Rhys_factor": {"HSE06": 120.0, "DD-r²SCAN": 120.0, "HISS": 130.0, "r²SCAN": 110.0}}], "electron_capture": {"reaction": "Al_Hf–F_i(0) + e⁻ → Al_Hf–F_i(-1)", "centre": "neutral", "energy_released_eV": {"HSE06": 3.5, "DD-r²SCAN": 4.08, "HISS": 3.77, "r²SCAN": 3.37}, "barrier_rests_on_an_extended_curve_in": "HSE06, DD-r²SCAN, HISS and r²SCAN", "barrier_on_the_curves_eV": {"HSE06": 0.03, "DD-r²SCAN": 0.0, "HISS": 0.04, "r²SCAN": 0.01}, "Marcus's_barrier_eV": {"HSE06": 0.0, "DD-r²SCAN": 0.03, "HISS": 0.0}, "no_cross_section": "No usable electron–phonon coupling was obtained."}, "hole_capture": {"reaction": "Al_Hf–F_i(-1) + h⁺ → Al_Hf–F_i(0)", "centre": "attractive", "energy_released_eV": {"HSE06": 2.22, "DD-r²SCAN": 2.5, "HISS": 2.81, "r²SCAN": 1.21}, "barrier_rests_on_an_extended_curve_in": "r²SCAN", "barrier_on_the_curves_eV": {"HSE06": 0.04, "DD-r²SCAN": 0.01, "HISS": 0.03, "r²SCAN": "0.1 to 0.2, by where the extension begins"}, "Marcus's_barrier_eV": {"HSE06": 0.1, "DD-r²SCAN": 0.07, "HISS": 0.08}, "no_cross_section": "No usable electron–phonon coupling was obtained."}, "agreement_between_methods": {"the_level_lies": {"in the gap's lower half": "HSE06, DD-r²SCAN, HISS and r²SCAN"}, "the_lower_barrier_on_the_curves_is": {"neither, within 0.05 eV or both too high": "HSE06, DD-r²SCAN and HISS"}, "the_electron's_capture_is": {"not inverted": "HSE06, DD-r²SCAN, HISS and r²SCAN"}, "the_hole's_capture_is": {"not inverted": "HSE06, DD-r²SCAN, HISS and r²SCAN"}, "range_of_λ_among_the_hybrids_as_percent_of_its_mean": 14}, "atoms_in_HSE06": {"orbital_that_takes_the_carrier": "By Löwdin's projections at x = 0.5 and one k-point, which can make like atoms differ, it has 47% on O1 (mostly p) and 39% on O2 (mostly p), and 1% on the half of the atoms that is furthest from the defect.", "bonds_and_near_distances_that_change_most_Å_from_0_to_-1": ["O2–O1 1.451 → 2.074", "Hf2–O1 2.529 → 2.242", "Hf4–F1 2.824 → 2.656", "O12–Hf3 2.160 → 2.312", "Hf5–O2 2.178 → 2.078", "Hf2–O11 2.117 → 2.200"], "columns": "atom | place at x = 0, in Å from the defect's middle | move to x = 1, in Å | moments at x = 0 and 1, in μB | Bader charges likewise", "nearest_atoms": ["O1 | -0.14 -0.19 1.97 | -0.05 -0.20 -0.34 | 0.00 0.58 | -0.68 -0.97", "F1 | 0.66 0.74 -0.06 | 0.07 0.16 -0.06 | 0.00 0.00 | -0.81 -0.81", "Al1 | -0.52 -0.55 -1.90 | -0.02 0.02 -0.03 | 0.00 0.00 | 2.58 2.58", "O2 | -0.22 0.92 2.89 | -0.11 0.21 0.14 | 0.00 0.33 | -0.77 -1.15", "O3 | 0.58 0.79 -2.50 | 0.00 0.00 -0.03 | 0.00 0.00 | -1.46 -1.46", "O4 | 0.95 -1.54 -1.26 | -0.03 0.04 0.01 | 0.00 0.00 | -1.47 -1.47", "O5 | -1.22 -1.93 -2.98 | 0.00 -0.01 -0.01 | 0.00 0.00 | -1.51 -1.51", "O6 | -1.79 0.38 -0.73 | 0.01 -0.01 -0.02 | 0.00 0.00 | -1.51 -1.52", "Hf1 | -1.00 1.61 0.94 | 0.06 -0.05 0.06 | 0.00 0.00 | 2.79 2.79", "Hf2 | 1.81 -0.96 0.56 | -0.10 0.03 0.02 | 0.00 0.01 | 2.80 2.80", "Hf3 | -1.48 -0.69 3.61 | 0.10 0.08 -0.11 | 0.00 0.00 | 2.77 2.77", "O7 | -1.75 0.52 -3.35 | 0.01 -0.01 0.00 | 0.00 0.00 | -1.44 -1.45", "O8 | 3.05 0.54 -0.69 | 0.01 0.00 0.01 | 0.00 0.00 | -1.40 -1.39", "O9 | 0.67 2.77 1.38 | -0.01 0.04 0.02 | 0.00 0.00 | -1.35 -1.35", "O10 | 0.68 -2.51 1.26 | 0.08 -0.14 -0.06 | 0.00 0.03 | -1.35 -1.34", "Hf4 | 2.23 1.95 -2.07 | -0.01 -0.01 0.01 | 0.00 0.00 | 2.79 2.79", "Hf5 | 1.59 2.09 3.17 | -0.09 -0.02 0.02 | 0.00 0.01 | 2.75 2.76", "O11 | 3.34 -2.08 -0.40 | -0.02 0.00 0.00 | 0.00 0.00 | -1.41 -1.42", "O12 | -2.55 -2.13 4.81 | 0.01 0.00 -0.01 | 0.00 0.00 | -1.41 -1.41"]}, "curves_in_HSE06": {"columns": "x | Q in u½Å | the cell's energy in eV above its own minimum, of Al_Hf–F_i(0) | of Al_Hf–F_i(-1). Brackets mark a point that the curve leaves out, as one charge's electrons are changing their state there or before it, and a dash one that wasn't obtained.", "points": ["-0.50 | -2.12 | 2.661 | –", "-0.40 | -1.67 | 1.448 | –", "-0.28 | -1.18 | 0.632 | –", "-0.18 | -0.77 | 0.243 | (3.899)", "0.00 | 0.00 | 0.000 | (3.607)", "0.25 | 1.06 | 0.295 | 2.038", "0.50 | 2.11 | 0.936 | 0.794", "0.75 | 3.17 | 1.662 | 0.175", "1.00 | 4.22 | 2.315 | 0.000", "1.22 | 5.14 | (2.772) | 0.109", "1.52 | 6.41 | (3.282) | 0.561", "1.85 | 7.81 | (3.856) | 1.346", "2.25 | 9.51 | – | 2.545"]}, "host_crystal": {"primitive_cell_Å": ["5.1136 0.0000 -0.0068", "0.0000 5.1816 0.0000", "-0.8647 0.0000 5.2237"], "supercell_matrix": [[-1, 2, -1], [1, 2, 1], [2, -1, -1]], "nearest_image_Å": 12.4, "means_over_directions_in_r²SCAN": {"optical_permittivity": 4.55, "static_permittivity": 17.6, "mean_longitudinal_optical_phonon_meV": 83}, "masses_of_one_band_and_valley_in_HSE06": {"electron": {"density_of_states": 1.6, "harmonic_mean": 1.3}, "hole": {"density_of_states": 3.1, "harmonic_mean": 2.7}}}, "notes_on_the_results": {"notes_with_values_in_HSE06_unless_they_name_another_method": ["This Al_Hf–F_i(0) lies 0.15 eV above the lowest that was found at that charge, and so is metastable. The level between the two charges' lowest states is at 2.37 eV from the valence band's edge.", "The search for starts, in HSE06 or r²SCAN, met a state a little under its own lowest Al_Hf–F_i(0), at this charge or another, in which the host had rearranged further or another defect had formed. That state wasn't taken as a start.", "At the other charge's structure Al_Hf–F_i(0) has a lower electronic state than the one whose values are given: by 0.23 eV in HSE06 (net spin 0 μB), 0.33 eV in DD-r²SCAN (net spin 2 μB), 0.43 eV in HISS (net spin 0 μB) and 0.26 eV in r²SCAN (net spin 0 μB).", "Al_Hf–F_i(-1) is never the lowest charge (a negative U), by at least 0.27 eV: 0 and -2 are equal at 2.10 eV from the valence band's edge.", "In r²SCAN the relaxation energy of Al_Hf–F_i(0) is from a calculated point that the curves leave out, where the carrier has partly spread. The extended curve passes above it, at 1.96 eV, since the spreading lowers that point and the extension can overshoot."]}, "run_times": ["HSE06 relaxation and search for lower electronic states in our DFT code, 4 runs (145 atoms): 33 to 47 s each on one H100.", "HSE06 in our DFT code: both charges' relaxations, the points of both curves, and the searches for lower electronic states (145 atoms): 299 s on one H100.", "HSE06 relaxation of the perfect supercell, and band edges in the primitive cell, in our DFT code (144 atoms): 19 s on one H200.", "DD-r²SCAN in our DFT code: both charges' relaxations, the points of both curves, and the searches for lower electronic states (145 atoms): 431 s on one H100.", "DD-r²SCAN relaxation of the perfect supercell, and band edges in the primitive cell, in our DFT code (144 atoms): 26 s on one H200.", "HISS in our DFT code: both charges' relaxations, the points of both curves, and the searches for lower electronic states (145 atoms): 390 s on one H100.", "HISS relaxation of the perfect supercell, and band edges in the primitive cell, in our DFT code (144 atoms): 49 s on one H200.", "r²SCAN in our DFT code: both charges' relaxations, the points of both curves, and the searches for lower electronic states (145 atoms): 1,508 s on 32 vCPUs (AMD EPYC 9755).", "r²SCAN relaxation of the perfect supercell, and band edges in the primitive cell, in our DFT code (144 atoms): 21 s on 32 vCPUs (AMD EPYC)."]}